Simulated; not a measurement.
{"material": "amorphous Ga₀.₉Ti₀.₁O₁.₅₅ on InAlAs₂", "family": "amorphous insulators on silicon, germanium and other cubic channels", "design": {"channel": "InAlAs2", "host": "Ga", "guest": "Ti", "share": 0.1, "nitrogen": 0}, "what": "one periodic stack of amorphous Ga₀.₉Ti₀.₁O₁.₅₅ and InAlAs₂(001), with two interfaces", "formula": "Al24Ga58In24Ti6As40O111", "method": "A stack is periodic, with two abrupt interfaces on InAlAs₂(001), and has no native oxide, interlayer, hydrogen or fixed charge. Both of the channel's faces end in Al and In. The insulator has just enough extra anions to take the electrons of the faces' cut bonds. The channel is an unstrained, ordered cell of eight atoms, and not a random alloy. The insulator was melted and quenched between the faces by the learned potential PET-MAD, with every mass set to 25 u, under restraints that keep the channel whole, its back bonds free of anions, the anions apart and the film unpolarised. Then r²SCAN relaxed it for up to about eight steps at one k-point, with the channel's inner planes held, and lined up the two sides by the potentials at their atoms. The insulator's edges are medians over 6 cells of the glass alone, which PET-MAD quenched and r²SCAN relaxed. They are from PBE0 with 1/ε∞ of exact exchange, in one snapshot of PET-MAD's zero-point and 300 K vibrations. The channel's edges are HSE06's at r²SCAN's lattice, with the valence edge raised as spin–orbit coupling raises r²SCAN's. The code is our DFT code, but for the channel's lattice and spin–orbit shift and the glass's ε∞, which are VASP's.", "check_against_measurements": {"summary": "This method failed its check, against internal photoemission from one group on 12 channels and photoemission from seven groups on silicon. Between channels, a change in the insulator's conduction edge over the channel's valence edge was 0.68 eV off (root mean square), where 0.5 was allowed and predicting no change gives 0.70. A change of insulator was 0.69 eV off for electrons, against 0.64, and 0.87 for holes, against 0.92. Without silica, both were about twice as far off as predicting no change. Against internal photoemission, the conduction edges of insulators other than silica lay 0.5 eV too low on silicon, on average, and 0.5 eV too high on germanium. Barriers for holes were 0.7 eV too high on average, and Al₂O₃'s and HfO₂'s on silicon 0.9 to 2.3 eV too high. Nine of the alloy channels weren't compared, SiGe among them. The channel's gap, which the barrier for electrons subtracts, is unchecked, as are the density, the permittivity and the bonds.", "properties": {}}, "caveats": ["The potential feels no long-range field, and it sets where the ions near the interface end up, and so the interface's dipole. Melting eight pairs again in r²SCAN moved their mean barriers by up to 0.7 eV, and the standard errors leave that out.", "A stack has a gap if r²SCAN gives it over 0.3 eV at its one k-point. The others are averaged in, and the mean is unsound if they are the majority.", "By our own rule, a cell is partly crystallised if its cations' strongest Bragg peak is over half a perfect crystal's. Glassy ones have 0.15 to 0.4 of it, and some lie between.", "The hybrid's gaps of these glasses can miss those of real films by about 2 eV either way. Silica's is 9.9 eV against a measured 8.9 (Afanas'ev and Stesmans, 2000)."], "this_stack": {"electron_barrier_ev": 0.25, "hole_barrier_ev": 3.227, "r2scan_gap_at_one_k_point_ev": 1.341}, "mean_of_all_stacks": {"electron_barrier_ev": 0.119, "hole_barrier_ev": 3.359, "percent_with_a_gap": 100.0}, "partly_crystallised": false, "strongest_bragg_peak_of_the_cations": 0.198, "mean_atom_of_the_channel_faces": {"bonds_to_insulator_anions": 2.125, "bonds_to_insulator_cations": 0.25, "bonds_along_the_face": 0.0, "share_with_under_four_bonds": 0.0}, "largest_force_left_ev_angstrom": 0.045, "quench_ps": 14.4, "structure_from_learned_potential": {"lattice_angstrom": [[11.771, 0.0, 0.0], [0.0, 11.771, 0.0], [0.0, 0.0, 33.725]], "sites_fractional": [["Al", 0.9997, 0.9622, 0.433], ["In", 0.2517, 0.2897, 0.438], ["Al", 0.0261, 0.5341, 0.437], ["In", 0.2629, 0.7561, 0.429], ["Al", 0.4964, 0.0177, 0.4371], ["In", 0.7419, 0.1975, 0.4392], ["Al", 0.4957, 0.4776, 0.4365], ["In", 0.7553, 0.773, 0.4432], ["As", 0.1099, 0.3885, 0.3905], ["As", 0.3772, 0.1419, 0.3953], ["As", 0.1197, 0.8658, 0.3856], ["As", 0.4035, 0.6246, 0.3917], ["As", 0.6233, 0.3561, 0.3963], ["As", 0.9019, 0.1179, 0.3934], ["As", 0.6139, 0.8831, 0.3948], ["As", 0.8802, 0.6356, 0.3971], ["Al", 0.0025, 0.2537, 0.3491], ["In", 0.2546, 0.0087, 0.3494], ["Al", 0.9942, 0.744, 0.3478], ["In", 0.256, 0.5059, 0.3491], ["Al", 0.5006, 0.2503, 0.3496], ["In", 0.7531, 0.0012, 0.3498], ["Al", 0.5076, 0.7556, 0.3491], ["In", 0.7505, 0.4987, 0.3529], ["As", 0.1142, 0.125, 0.3054], ["As", 0.3858, 0.375, 0.3054], ["As", 0.1142, 0.625, 0.3054], ["As", 0.3858, 0.875, 0.3054], ["As", 0.6142, 0.125, 0.3054], ["As", 0.8858, 0.375, 0.3054], ["As", 0.6142, 0.625, 0.3054], ["As", 0.8858, 0.875, 0.3054], ["Al", 0.0, 0.0, 0.2618], ["In", 0.25, 0.25, 0.2618], ["Al", 0.0, 0.5, 0.2618], ["In", 0.25, 0.75, 0.2618], ["Al", 0.5, 0.0, 0.2618], ["In", 0.75, 0.25, 0.2618], ["Al", 0.5, 0.5, 0.2618], ["In", 0.75, 0.75, 0.2618], ["As", 0.1142, 0.375, 0.2181], ["As", 0.3858, 0.125, 0.2181], ["As", 0.1142, 0.875, 0.2181], ["As", 0.3858, 0.625, 0.2181], ["As", 0.6142, 0.375, 0.2181], ["As", 0.8858, 0.125, 0.2181], ["As", 0.6142, 0.875, 0.2181], ["As", 0.8858, 0.625, 0.2181], ["Al", 0.0, 0.25, 0.1745], ["In", 0.25, 0.0, 0.1745], ["Al", 0.0, 0.75, 0.1745], ["In", 0.25, 0.5, 0.1745], ["Al", 0.5, 0.25, 0.1745], ["In", 0.75, 0.0, 0.1745], ["Al", 0.5, 0.75, 0.1745], ["In", 0.75, 0.5, 0.1745], ["As", 0.1142, 0.125, 0.1309], ["As", 0.3858, 0.375, 0.1309], ["As", 0.1142, 0.625, 0.1309], ["As", 0.3858, 0.875, 0.1309], ["As", 0.6142, 0.125, 0.1309], ["As", 0.8858, 0.375, 0.1309], ["As", 0.6142, 0.625, 0.1309], ["As", 0.8858, 0.875, 0.1309], ["Al", 0.0007, 0.9988, 0.0892], ["In", 0.2533, 0.2524, 0.0835], ["Al", 0.0062, 0.4949, 0.0872], ["In", 0.2564, 0.7458, 0.0867], ["Al", 0.5, 0.004, 0.0848], ["In", 0.7505, 0.2454, 0.0868], ["Al", 0.499, 0.5046, 0.0857], ["In", 0.7504, 0.7457, 0.0851], ["As", 0.1031, 0.3675, 0.0396], ["As", 0.401, 0.137, 0.0386], ["As", 0.1179, 0.8784, 0.0478], ["As", 0.3921, 0.6334, 0.0372], ["As", 0.6227, 0.3828, 0.0466], ["As", 0.8862, 0.1137, 0.0441], ["As", 0.6136, 0.8748, 0.0404], ["As", 0.8992, 0.6221, 0.0439], ["Al", 0.9727, 0.2287, 0.99], ["In", 0.232, 0.0251, 0.0061], ["Al", 0.0222, 0.7459, 0.0023], ["In", 0.2292, 0.5164, 0.0032], ["Al", 0.5376, 0.2739, 0.9922], ["In", 0.7908, 0.9565, 0.0003], ["Al", 0.4702, 0.7977, 0.9918], ["In", 0.7806, 0.4772, 0.0027], ["O", 0.6326, 0.7022, 0.6705], ["Ga", 0.7897, 0.7044, 0.6794], ["Ga", 0.3738, 0.9955, 0.6724], ["Ga", 0.0723, 0.7962, 0.7743], ["O", 0.5998, 0.7807, 0.7505], ["O", 0.6878, 0.5545, 0.9602], ["O", 0.7402, 0.1761, 0.8872], ["Ga", 0.116, 0.8703, 0.675], ["O", 0.1629, 0.455, 0.6684], ["O", 0.5204, 0.3865, 0.8138], ["Ga", 0.1042, 0.1012, 0.6983], ["Ga", 0.4515, 0.2596, 0.7165], ["O", 0.7255, 0.0611, 0.7058], ["Ga", 0.1248, 0.7373, 0.5896], ["O", 0.0009, 0.9851, 0.6876], ["O", 0.3517, 0.1421, 0.5828], ["O", 0.3376, 0.4927, 0.6121], ["O", 0.1613, 0.9637, 0.949], ["Ti", 0.0537, 0.0708, 0.9318], ["O", 0.5004, 0.783, 0.5286], ["Ga", 0.2713, 0.713, 0.7151], ["Ga", 0.7201, 0.916, 0.6268], ["O", 0.508, 0.4712, 0.8974], ["O", 0.0074, 0.4536, 0.7261], ["O", 0.279, 0.7317, 0.5845], ["O", 0.5028, 0.0121, 0.5417], ["O", 0.0795, 0.5975, 0.6086], ["O", 0.3623, 0.9487, 0.6174], ["Ga", 0.5251, 0.236, 0.808], ["O", 0.1115, 0.0733, 0.6025], ["Ga", 0.8545, 0.9634, 0.7112], ["O", 0.2671, 0.7795, 0.4903], ["Ga", 0.434, 0.4992, 0.662], ["Ga", 0.177, 0.4704, 0.6155], ["O", 0.4571, 0.6409, 0.8203], ["Ga", 0.7216, 0.0243, 0.8927], ["O", 0.2006, 0.2037, 0.8277], ["Ga", 0.0517, 0.2271, 0.8524], ["Ga", 0.0414, 0.6573, 0.8406], ["Ga", 0.7783, 0.1732, 0.5986], ["O", 0.0404, 0.929, 0.8005], ["Ga", 0.6507, 0.8229, 0.5407], ["O", 0.302, 0.321, 0.89], ["O", 0.3869, 0.3796, 0.693], ["Ga", 0.7927, 0.678, 0.8543], ["O", 0.1738, 0.7433, 0.8166], ["Ga", 0.9807, 0.978, 0.5963], ["O", 0.4088, 0.5786, 0.5247], ["O", 0.7043, 0.2282, 0.6439], ["O", 0.3654, 0.8962, 0.9777], ["O", 0.8328, 0.2959, 0.7184], ["Ti", 0.5656, 0.6241, 0.5153], ["O", 0.74, 0.9485, 0.9406], ["O", 0.7045, 0.748, 0.8146], ["O", 0.198, 0.3245, 0.4959], ["O", 0.6072, 0.2391, 0.7196], ["O", 0.8711, 0.3373, 0.9788], ["O", 0.7817, 0.3918, 0.9044], ["Ga", 0.7816, 0.2569, 0.937], ["O", 0.6712, 0.5695, 0.8624], ["Ga", 0.6345, 0.6436, 0.6161], ["O", 0.6848, 0.1934, 0.7964], ["Ga", 0.3575, 0.3009, 0.5885], ["O", 0.0565, 0.8532, 0.6192], ["O", 0.0997, 0.1479, 0.9802], ["O", 0.0812, 0.7574, 0.5358], ["O", 0.1328, 0.1456, 0.8942], ["O", 0.9723, 0.1062, 0.8311], ["O", 0.4233, 0.3443, 0.972], ["O", 0.5883, 0.938, 0.8859], ["O", 0.7907, 0.0005, 0.8432], ["Ga", 0.3852, 0.8829, 0.513], ["Ga", 0.0777, 0.4136, 0.5144], ["Ti", 0.17, 0.6598, 0.9213], ["Ga", 0.6467, 0.8251, 0.9236], ["O", 0.0915, 0.9879, 0.4713], ["O", 0.4085, 0.6279, 0.6924], ["O", 0.1555, 0.5698, 0.8707], ["O", 0.4541, 0.1227, 0.6843], ["Ga", 0.5298, 0.5127, 0.8428], ["Ga", 0.1722, 0.661, 0.5047], ["Ga", 0.9507, 0.5814, 0.6399], ["O", 0.4077, 0.2077, 0.7668], ["O", 0.98, 0.4574, 0.4767], ["Ga", 0.9169, 0.8158, 0.9209], ["O", 0.0344, 0.7169, 0.909], ["O", 0.9811, 0.9668, 0.5413], ["O", 0.0185, 0.4175, 0.5639], ["O", 0.7916, 0.6321, 0.7318], ["Ga", 0.326, 0.4342, 0.5098], ["Ga", 0.9518, 0.3469, 0.69], ["O", 0.7986, 0.8633, 0.6701], ["O", 0.6245, 0.5905, 0.5621], ["O", 0.4063, 0.9334, 0.4629], ["O", 0.884, 0.0929, 0.7515], ["Ga", 0.804, 0.1679, 0.8351], ["O", 0.7981, 0.1364, 0.4956], ["O", 0.0444, 0.3597, 0.8838], ["Ga", 0.8925, 0.3783, 0.5891], ["Ga", 0.1167, 0.9058, 0.5153], ["Ga", 0.2512, 0.2192, 0.7767], ["Ga", 0.366, 0.7896, 0.6319], ["Ti", 0.749, 0.1903, 0.7409], ["O", 0.5371, 0.7568, 0.9489], ["O", 0.4991, 0.2579, 0.6117], ["Ti", 0.5098, 0.0938, 0.5878], ["O", 0.9265, 0.7762, 0.845], ["O", 0.9958, 0.6596, 0.7816], ["O", 0.9156, 0.1554, 0.9441], ["Ga", 0.7567, 0.7593, 0.7626], ["O", 0.1959, 0.5242, 0.5282], ["O", 0.4738, 0.6878, 0.6128], ["O", 0.8794, 0.9055, 0.4584], ["Ga", 0.078, 0.223, 0.6157], ["O", 0.2532, 0.4993, 0.9361], ["Ga", 0.5169, 0.7392, 0.7057], ["Ga", 0.1815, 0.4263, 0.8911], ["O", 0.2331, 0.7634, 0.6626], ["O", 0.9322, 0.4236, 0.6422], ["O", 0.8684, 0.8549, 0.7497], ["Ga", 0.5494, 0.7627, 0.8028], ["Ga", 0.6146, 0.128, 0.6735], ["O", 0.9004, 0.2977, 0.8329], ["O", 0.9095, 0.5635, 0.8524], ["O", 0.2184, 0.0096, 0.6784], ["O", 0.5962, 0.0192, 0.6299], ["O", 0.6471, 0.2293, 0.9626], ["Ga", 0.2947, 0.1653, 0.8718], ["O", 0.7764, 0.7544, 0.9035], ["O", 0.6818, 0.8011, 0.5933], ["Ga", 0.2551, 0.024, 0.5867], ["Ga", 0.3937, 0.4073, 0.926], ["O", 0.2114, 0.3514, 0.7567], ["O", 0.9616, 0.6698, 0.6848], ["O", 0.5941, 0.1037, 0.4634], ["O", 0.9313, 0.2222, 0.5956], ["O", 0.8029, 0.6257, 0.6299], ["O", 0.9678, 0.9542, 0.8998], ["Ga", 0.8948, 0.4168, 0.8681], ["O", 0.1307, 0.6326, 0.4521], ["O", 0.1374, 0.1241, 0.7515], ["O", 0.448, 0.139, 0.8444], ["Ga", 0.6258, 0.3511, 0.6173], ["O", 0.3676, 0.7642, 0.7547], ["O", 0.2017, 0.592, 0.7392], ["O", 0.14, 0.8176, 0.727], ["Ga", 0.9484, 0.5983, 0.7346], ["O", 0.6954, 0.7256, 0.4989], ["O", 0.337, 0.0138, 0.8911], ["O", 0.4405, 0.8566, 0.6795], ["O", 0.2527, 0.9478, 0.5397], ["O", 0.5768, 0.4871, 0.6373], ["Ga", 0.9374, 0.9355, 0.8443], ["O", 0.2738, 0.7624, 0.9098], ["O", 0.3744, 0.4154, 0.4566], ["O", 0.5821, 0.5387, 0.4711], ["Ga", 0.4613, 0.9822, 0.8581], ["Ga", 0.0132, 0.0689, 0.7793], ["O", 0.8322, 0.0195, 0.6077], ["O", 0.9218, 0.8299, 0.9758], ["Ga", 0.6645, 0.501, 0.9125], ["Ti", 0.1747, 0.4562, 0.721], ["O", 0.1979, 0.316, 0.6017], ["O", 0.6508, 0.1489, 0.5651], ["O", 0.41, 0.3521, 0.5429], ["Ga", 0.3831, 0.6118, 0.5768], ["O", 0.1283, 0.662, 0.9775], ["Ga", 0.6446, 0.0811, 0.5153], ["O", 0.7268, 0.9485, 0.5248], ["O", 0.7452, 0.3483, 0.5815], ["Ga", 0.2942, 0.9049, 0.9292], ["Ga", 0.8665, 0.9945, 0.5045], ["O", 0.0542, 0.2299, 0.6719], ["Ga", 0.3255, 0.74, 0.8059], ["O", 0.4387, 0.862, 0.8236]]}, "structure_after_r2scan": {"lattice_angstrom": [[11.771, 0.0, 0.0], [0.0, 11.771, 0.0], [0.0, 0.0, 33.725]], "sites_fractional": [["Al", 0.9947, 0.9652, 0.4333], ["In", 0.2515, 0.2888, 0.4382], ["Al", 0.0205, 0.5307, 0.439], ["In", 0.2557, 0.748, 0.4288], ["Al", 0.4943, 0.0182, 0.4376], ["In", 0.7379, 0.2, 0.4395], ["Al", 0.494, 0.4778, 0.4367], ["In", 0.7524, 0.7741, 0.4435], ["As", 0.1061, 0.3871, 0.392], ["As", 0.3753, 0.1417, 0.3956], ["As", 0.1164, 0.8656, 0.387], ["As", 0.4017, 0.6236, 0.392], ["As", 0.6218, 0.3564, 0.3966], ["As", 0.8984, 0.1202, 0.394], ["As", 0.6114, 0.883, 0.3954], ["As", 0.878, 0.6354, 0.3982], ["Al", 0.0015, 0.2527, 0.3491], ["In", 0.2531, 0.0064, 0.3497], ["Al", 0.9933, 0.7435, 0.3481], ["In", 0.2535, 0.5034, 0.3495], ["Al", 0.4995, 0.2498, 0.3496], ["In", 0.7521, 0.0004, 0.35], ["Al", 0.5061, 0.755, 0.3491], ["In", 0.7498, 0.4983, 0.3528], ["As", 0.1142, 0.125, 0.3054], ["As", 0.3858, 0.375, 0.3054], ["As", 0.1142, 0.625, 0.3054], ["As", 0.3858, 0.875, 0.3054], ["As", 0.6142, 0.125, 0.3054], ["As", 0.8858, 0.375, 0.3054], ["As", 0.6142, 0.625, 0.3054], ["As", 0.8858, 0.875, 0.3054], ["Al", 0.0, 0.0, 0.2618], ["In", 0.25, 0.25, 0.2618], ["Al", 0.0, 0.5, 0.2618], ["In", 0.25, 0.75, 0.2618], ["Al", 0.5, 0.0, 0.2618], ["In", 0.75, 0.25, 0.2618], ["Al", 0.5, 0.5, 0.2618], ["In", 0.75, 0.75, 0.2618], ["As", 0.1142, 0.375, 0.2181], ["As", 0.3858, 0.125, 0.2181], ["As", 0.1142, 0.875, 0.2181], ["As", 0.3858, 0.625, 0.2181], ["As", 0.6142, 0.375, 0.2181], ["As", 0.8858, 0.125, 0.2181], ["As", 0.6142, 0.875, 0.2181], ["As", 0.8858, 0.625, 0.2181], ["Al", 0.0, 0.25, 0.1745], ["In", 0.25, 0.0, 0.1745], ["Al", 0.0, 0.75, 0.1745], ["In", 0.25, 0.5, 0.1745], ["Al", 0.5, 0.25, 0.1745], ["In", 0.75, 0.0, 0.1745], ["Al", 0.5, 0.75, 0.1745], ["In", 0.75, 0.5, 0.1745], ["As", 0.1142, 0.125, 0.1309], ["As", 0.3858, 0.375, 0.1309], ["As", 0.1142, 0.625, 0.1309], ["As", 0.3858, 0.875, 0.1309], ["As", 0.6142, 0.125, 0.1309], ["As", 0.8858, 0.375, 0.1309], ["As", 0.6142, 0.625, 0.1309], ["As", 0.8858, 0.875, 0.1309], ["Al", 0.9996, 0.9988, 0.0889], ["In", 0.2521, 0.2528, 0.0838], ["Al", 0.0046, 0.4951, 0.0871], ["In", 0.2549, 0.7467, 0.0868], ["Al", 0.4996, 0.0031, 0.0849], ["In", 0.7493, 0.2466, 0.0873], ["Al", 0.4986, 0.5043, 0.0858], ["In", 0.7484, 0.747, 0.0854], ["As", 0.0986, 0.3636, 0.0396], ["As", 0.3969, 0.1348, 0.0386], ["As", 0.1139, 0.8761, 0.0472], ["As", 0.3883, 0.6323, 0.0369], ["As", 0.6183, 0.3792, 0.0464], ["As", 0.8824, 0.1129, 0.0441], ["As", 0.6084, 0.8716, 0.0399], ["As", 0.8945, 0.6211, 0.044], ["Al", 0.9661, 0.2243, 0.9894], ["In", 0.2266, 0.0238, 0.0058], ["Al", 0.0149, 0.7449, 0.0023], ["In", 0.2238, 0.5147, 0.0046], ["Al", 0.5296, 0.2665, 0.9938], ["In", 0.7834, 0.9576, 0.0004], ["Al", 0.4613, 0.7951, 0.9918], ["In", 0.7762, 0.4742, 0.0033], ["O", 0.6252, 0.703, 0.6707], ["Ga", 0.7824, 0.7061, 0.68], ["Ga", 0.3624, 0.995, 0.6728], ["Ga", 0.0623, 0.789, 0.7769], ["O", 0.5855, 0.7721, 0.7509], ["O", 0.6805, 0.5523, 0.9614], ["O", 0.729, 0.1741, 0.8877], ["Ga", 0.1055, 0.8684, 0.6779], ["O", 0.1459, 0.4653, 0.6616], ["O", 0.5056, 0.3826, 0.8159], ["Ga", 0.0935, 0.1014, 0.7003], ["Ga", 0.4346, 0.2632, 0.7152], ["O", 0.71, 0.0643, 0.7059], ["Ga", 0.1137, 0.7419, 0.5901], ["O", 0.9903, 0.983, 0.6915], ["O", 0.3498, 0.141, 0.5857], ["O", 0.3262, 0.4915, 0.6094], ["O", 0.1504, 0.9586, 0.9489], ["Ti", 0.0449, 0.0662, 0.9312], ["O", 0.4915, 0.7824, 0.5302], ["Ga", 0.2605, 0.7047, 0.7166], ["Ga", 0.7122, 0.9187, 0.6272], ["O", 0.4965, 0.4662, 0.8993], ["O", 0.0019, 0.4503, 0.7241], ["O", 0.2681, 0.7315, 0.5859], ["O", 0.5024, 0.0148, 0.5428], ["O", 0.0625, 0.6027, 0.6058], ["O", 0.3471, 0.9439, 0.6193], ["Ga", 0.5104, 0.2332, 0.8076], ["O", 0.107, 0.0713, 0.6032], ["Ga", 0.8388, 0.965, 0.7125], ["O", 0.2649, 0.7744, 0.4903], ["Ga", 0.4236, 0.5034, 0.6589], ["Ga", 0.1594, 0.4689, 0.6074], ["O", 0.4426, 0.6353, 0.823], ["Ga", 0.7078, 0.0228, 0.8933], ["O", 0.1891, 0.2162, 0.8267], ["Ga", 0.0389, 0.2247, 0.8518], ["Ga", 0.028, 0.6549, 0.8453], ["Ga", 0.7741, 0.175, 0.5991], ["O", 0.024, 0.9224, 0.8013], ["Ga", 0.6411, 0.8273, 0.541], ["O", 0.29, 0.3139, 0.8922], ["O", 0.3752, 0.3842, 0.6899], ["Ga", 0.7783, 0.6736, 0.8551], ["O", 0.1604, 0.7389, 0.82], ["Ga", 0.9742, 0.9792, 0.5973], ["O", 0.4048, 0.577, 0.5249], ["O", 0.6996, 0.2321, 0.644], ["O", 0.3568, 0.8952, 0.9777], ["O", 0.8208, 0.2974, 0.7203], ["Ti", 0.5623, 0.6244, 0.5154], ["O", 0.7274, 0.9471, 0.941], ["O", 0.6889, 0.7391, 0.8149], ["O", 0.1963, 0.3277, 0.4964], ["O", 0.5925, 0.2442, 0.719], ["O", 0.8656, 0.3336, 0.9784], ["O", 0.7702, 0.3881, 0.9059], ["Ga", 0.7726, 0.2526, 0.938], ["O", 0.6585, 0.5646, 0.8639], ["Ga", 0.6273, 0.6463, 0.6163], ["O", 0.6696, 0.1916, 0.7967], ["Ga", 0.3533, 0.3022, 0.5897], ["O", 0.0461, 0.8545, 0.6212], ["O", 0.0938, 0.146, 0.9785], ["O", 0.0762, 0.762, 0.5359], ["O", 0.1226, 0.1388, 0.8919], ["O", 0.9591, 0.1033, 0.8314], ["O", 0.4162, 0.3395, 0.9735], ["O", 0.5752, 0.9361, 0.8863], ["O", 0.7765, 0.9982, 0.8437], ["Ga", 0.3764, 0.8776, 0.5121], ["Ga", 0.078, 0.4144, 0.5159], ["Ti", 0.1616, 0.6537, 0.9222], ["Ga", 0.6356, 0.8234, 0.9241], ["O", 0.0844, 0.9933, 0.4723], ["O", 0.399, 0.6282, 0.6916], ["O", 0.1444, 0.5613, 0.8724], ["O", 0.4412, 0.1247, 0.6837], ["Ga", 0.5169, 0.5083, 0.845], ["Ga", 0.1666, 0.6614, 0.5064], ["Ga", 0.9432, 0.5837, 0.6404], ["O", 0.3949, 0.2115, 0.7664], ["O", 0.9748, 0.4598, 0.4806], ["Ga", 0.9076, 0.8104, 0.9206], ["O", 0.0255, 0.7113, 0.9069], ["O", 0.9747, 0.969, 0.5425], ["O", 0.0258, 0.4131, 0.5677], ["O", 0.7846, 0.6301, 0.7318], ["Ga", 0.3255, 0.4338, 0.5101], ["Ga", 0.9378, 0.3442, 0.6899], ["O", 0.7876, 0.8656, 0.671], ["O", 0.6201, 0.5931, 0.5625], ["O", 0.4051, 0.9339, 0.4637], ["O", 0.866, 0.0926, 0.7529], ["Ga", 0.7903, 0.1655, 0.8353], ["O", 0.7954, 0.1379, 0.4961], ["O", 0.031, 0.3535, 0.8853], ["Ga", 0.8911, 0.379, 0.5904], ["Ga", 0.1088, 0.9108, 0.5159], ["Ga", 0.2364, 0.2143, 0.7749], ["Ga", 0.3542, 0.7867, 0.6335], ["Ti", 0.7332, 0.192, 0.7413], ["O", 0.526, 0.7531, 0.9487], ["O", 0.4968, 0.2632, 0.6121], ["Ti", 0.508, 0.0988, 0.5874], ["O", 0.9103, 0.772, 0.8453], ["O", 0.9862, 0.6527, 0.7825], ["O", 0.9069, 0.1492, 0.9442], ["Ga", 0.7427, 0.7535, 0.7633], ["O", 0.1925, 0.5257, 0.5319], ["O", 0.463, 0.685, 0.6138], ["O", 0.8761, 0.9055, 0.4592], ["Ga", 0.0744, 0.22, 0.6167], ["O", 0.2436, 0.4938, 0.9373], ["Ga", 0.5081, 0.7378, 0.7047], ["Ga", 0.169, 0.4188, 0.8933], ["O", 0.2226, 0.7621, 0.6648], ["O", 0.9165, 0.4263, 0.6433], ["O", 0.8471, 0.857, 0.7511], ["Ga", 0.5333, 0.7549, 0.8028], ["Ga", 0.6026, 0.135, 0.6729], ["O", 0.8862, 0.2958, 0.8332], ["O", 0.8965, 0.5597, 0.8544], ["O", 0.2075, 0.0078, 0.6814], ["O", 0.5892, 0.0239, 0.6298], ["O", 0.6402, 0.221, 0.9643], ["Ga", 0.2804, 0.1619, 0.8712], ["O", 0.7649, 0.7513, 0.9042], ["O", 0.6703, 0.8051, 0.5938], ["Ga", 0.2512, 0.0238, 0.5864], ["Ga", 0.3825, 0.4006, 0.9276], ["O", 0.201, 0.3147, 0.7379], ["O", 0.9538, 0.6702, 0.6856], ["O", 0.5915, 0.1051, 0.4638], ["O", 0.9273, 0.2232, 0.5964], ["O", 0.7954, 0.6304, 0.6304], ["O", 0.9571, 0.9493, 0.8996], ["Ga", 0.8826, 0.4125, 0.8693], ["O", 0.1275, 0.6269, 0.4543], ["O", 0.1234, 0.1111, 0.7542], ["O", 0.432, 0.1336, 0.843], ["Ga", 0.6236, 0.3563, 0.6167], ["O", 0.3519, 0.7544, 0.7577], ["O", 0.1989, 0.5742, 0.7374], ["O", 0.128, 0.807, 0.7291], ["Ga", 0.9421, 0.5943, 0.7349], ["O", 0.6858, 0.7299, 0.499], ["O", 0.3245, 0.0095, 0.8909], ["O", 0.4306, 0.8569, 0.6809], ["O", 0.2475, 0.949, 0.5392], ["O", 0.5699, 0.4901, 0.6369], ["Ga", 0.9218, 0.9311, 0.8449], ["O", 0.2655, 0.7562, 0.9108], ["O", 0.3722, 0.4157, 0.4568], ["O", 0.58, 0.5343, 0.4727], ["Ga", 0.4484, 0.9783, 0.8581], ["Ga", 0.9951, 0.061, 0.7797], ["O", 0.8262, 0.0214, 0.609], ["O", 0.9144, 0.8268, 0.9753], ["Ga", 0.6529, 0.4972, 0.9142], ["Ti", 0.1685, 0.4466, 0.713], ["O", 0.1954, 0.3098, 0.6031], ["O", 0.6493, 0.1547, 0.5651], ["O", 0.4041, 0.3457, 0.5427], ["Ga", 0.3733, 0.614, 0.5761], ["O", 0.1192, 0.6588, 0.9772], ["Ga", 0.6428, 0.0841, 0.5155], ["O", 0.7226, 0.9503, 0.5256], ["O", 0.744, 0.3541, 0.5813], ["Ga", 0.2838, 0.9004, 0.9293], ["Ga", 0.8619, 0.9958, 0.5048], ["O", 0.0408, 0.2272, 0.6724], ["Ga", 0.3119, 0.7339, 0.8091], ["O", 0.4256, 0.856, 0.8247]]}, "definitions": "The barrier for holes is the channel's valence edge less the insulator's, and that for electrons is the insulator's conduction edge less the channel's. By our own rule, the glass's valence edge passes over one filled level for every 20 anions, which in oxides usually puts it 0.2 to 0.7 eV under the highest, and with nitrogen can put it further. Its conduction edge passes over up to as many empty levels that are spread over fewer than ten atoms.", "run_times": ["r²SCAN and HSE06 on the channel's crystal in our DFT code (8 atoms): 322 s on 16 vCPUs (Intel Xeon).", "melt, quench and vibrations of the glass with PET-MAD, 6 runs (120 atoms): 1,070 to 3,274 s each on 4 vCPUs (AMD EPYC, Intel Xeon).", "r²SCAN relaxation of the glass in our DFT code, 6 runs (120 atoms): 166 to 704 s each on 16 vCPUs (AMD EPYC, Intel Xeon).", "levels of the glass in our DFT code, once with HSE06 and twice with dielectric-dependent PBE0, 6 runs (120 atoms): 421 to 1,448 s each on 16 vCPUs (AMD EPYC, Intel Xeon).", "melt and quench of the insulator on the channel with PET-MAD, 10 runs (263 atoms): 583 to 2,825 s each on 16 vCPUs (AMD EPYC, Intel Xeon).", "r²SCAN relaxation of the stack in our DFT code, 10 runs (263 atoms): 262 to 551 s each on 16 vCPUs (AMD EPYC, Intel Xeon)."]}